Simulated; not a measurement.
{"formula": "C10H8CdCl2I2N2", "space_group": "P2_1/c", "property": "electric field gradients and quadrupole couplings", "method": {"name": "r²SCAN+rVV10", "program": "dft", "known_error": "In our tests on 74 crystals, 83 quadrupole couplings of various elements lay typically 10% from the measured ones, and within 25% four times in five, though small ones can be far off."}, "notes": ["The gradients are for atoms at rest. Vzz is the tensor's principal value of largest size. A coupling is the size of eQVzz/h, for the isotope's tabulated quadrupole moment Q (Stone, IAEA, INDC(NDS)-0833, 2021). A site's number counts its element's sites in the structure's order.", "Spin–orbit coupling is left out, which can move the gradients at and beside I. In our tests it moved some heavy elements' by next to nothing, and Bi's in Bi₂Se₃ by over half.", "Our tests had no ²H, and no ¹⁴N in a molecule. Where water or a CH₃, NH₃ or NH₄ group turns, a measured coupling is an average, and can be far smaller.", "The remaining notes are on the crystal's structure and ground state.", "The gap in r²SCAN+rVV10 is typically 20 to 30% too narrow, by our tests."], "caution": "Some of these results are doubtful; see the notes after them.", "values": {"sites": {"N": {"Vzz_1e21_V_per_m2": -7.18, "asymmetry": 0.24, "isotope": "14N", "quadrupole_coupling_size_MHz": 3.55, "highest_NQR_line_MHz": 2.87}, "H1": {"Vzz_1e21_V_per_m2": 2.82, "asymmetry": 0.05, "isotope": "2H", "quadrupole_coupling_size_MHz": 0.195, "highest_NQR_line_MHz": 0.148}, "H2": {"Vzz_1e21_V_per_m2": 2.83, "asymmetry": 0.05, "isotope": "2H", "quadrupole_coupling_size_MHz": 0.196, "highest_NQR_line_MHz": 0.149}, "H3": {"Vzz_1e21_V_per_m2": 2.76, "asymmetry": 0.09, "isotope": "2H", "quadrupole_coupling_size_MHz": 0.191, "highest_NQR_line_MHz": 0.147}, "H4": {"Vzz_1e21_V_per_m2": 2.73, "asymmetry": 0.08, "isotope": "2H", "quadrupole_coupling_size_MHz": 0.189, "highest_NQR_line_MHz": 0.145}, "Cd": {"Vzz_1e21_V_per_m2": 3.97, "asymmetry": 0.77}, "C1": {"Vzz_1e21_V_per_m2": 3.1, "asymmetry": 0.07}, "C2": {"Vzz_1e21_V_per_m2": 3.56, "asymmetry": 0.19}, "C3": {"Vzz_1e21_V_per_m2": 3.1, "asymmetry": 0.87}, "C4": {"Vzz_1e21_V_per_m2": 2.6, "asymmetry": 0.85}, "C5": {"Vzz_1e21_V_per_m2": -3.38, "asymmetry": 0.55}, "I": {"Vzz_1e21_V_per_m2": -21.8, "asymmetry": 0.13, "isotope": "127I", "quadrupole_coupling_size_MHz": 363, "highest_NQR_line_MHz": 108}, "Cl": {"Vzz_1e21_V_per_m2": 35.8, "asymmetry": 0.1, "Vzz_axis": "towards a neighbouring C", "isotope": "35Cl", "quadrupole_coupling_size_MHz": 70.8, "highest_NQR_line_MHz": 35.4}}}, "structure": {"cell": {"a": 4.112, "b": 15.01, "c": 11.999, "beta": 92.63}, "sites": [["N", "4e", 0.0082, 0.1587, 0.0443], ["H", "4e", -0.0307, 0.0894, 0.6127], ["H", "4e", 0.2345, 0.7032, 0.7555], ["H", "4e", 0.1952, 0.636, 0.3044], ["H", "4e", 0.2166, 0.1943, 0.897], ["Cd", "2a", 0, 0, 0], ["C", "4e", 0.1304, 0.7235, 0.8328], ["C", "4e", -0.0187, 0.16, 0.5942], ["C", "4e", 0.1108, 0.687, 0.36], ["C", "4e", 0.118, 0.2191, 0.9734], ["C", "4e", 0.1108, 0.1903, 0.4964], ["I", "4e", 0.5112, 0.5314, 0.6739], ["Cl", "4e", 0.2648, 0.1162, 0.4016]], "relaxed_in": "r²SCAN+rVV10", "starting_structure": "a measured one from the Crystallography Open Database"}, "ground_state": {"method": "r²SCAN+rVV10", "program": "dft", "energy_above_hull_meV_per_atom": 305, "magnetic_order": "none"}, "notes_on_the_results": {"notes": ["Among the atoms of Cl, Vzz lies along 2 different directions.", "By Löwdin's projections, Cl's p orbital along the axis of Vzz holds 1.26 electrons, and the two across it 1.94 each on average. These counts move charge from anions to cations, so they compare only between sites with like neighbours, and to about 0.03 electron. In our tests such counts followed large changes of a gradient, but not always those of about 10%.", "Where the asymmetry is near 1, Vzz's sign and axis say little.", "The remaining notes are on the crystal's structure and ground state.", "Its cell's c ends 8% shorter than in the measured structure from which it began. The calculation leaves out thermal and zero-point expansion."]}, "run_times": {"this_property": ["r²SCAN+rVV10 single point with electric field gradients (50 atoms, 56 k-points): 25 s on 16 vCPUs (AMD EPYC).", "r²SCAN+rVV10 single point (50 atoms, 56 k-points): 45 s on 16 vCPUs (AMD EPYC).", "Together these used 19 vCPU-minutes."]}}